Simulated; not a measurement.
{"formula": "In5P3S3", "space_group": "Pmm2", "property": "large polarons", "method": {"name": "r²SCAN+rVV10, by Fröhlich's model and Feynman's solution of it, from the band masses, the Born charges and the vibrations at Γ, with the response to a field in r²SCAN", "program": "dft", "known_error": "In our tests on six simple semiconductors and halides, the electrons' coupling lay within 20% of the value that follows from measurements in five (listed by Devreese, arXiv:cond-mat/0004497) and was half of it in CuCl (whose measured phonon we took from memory), and holes, edges of d or f bands and compounds of Pb, Bi or Po weren't tested."}, "notes": ["Spin–orbit coupling is left out. Where an edge is made of the levels of In, other than s levels, it can change that carrier's mass severalfold, and the other values change with the mass.", "Masses are in electron masses, at the polar phonons' energy from each band edge, and α is the Fröhlich coupling. The model leaves out short-range forces, which can trap a carrier whatever its α.", "The remaining notes are on the crystal's structure and ground state.", "The gap in r²SCAN+rVV10 is typically 20 to 30% too narrow, by our tests."], "caution": "Some of these results are doubtful; see the notes after them.", "structure": {"cell": {"a": 4.084, "b": 12.206, "c": 5.789}, "sites": [["In", "1a", 0, 0, 0], ["In", "2g", 0, 0.3456, 0.0117], ["In", "2h", 0.5, 0.1722, 0.5046], ["P", "1c", 0.5, 0, 0.2577], ["P", "2g", 0, 0.174, 0.761], ["S", "1b", 0, 0.5, 0.7552], ["S", "2h", 0.5, 0.3451, 0.2736]], "relaxed_in": "r²SCAN+rVV10", "starting_structure": "a calculated one, made by putting other elements into a structure from the Materials Project or the Crystallography Open Database and relaxing it with the learned potential PET-OMat"}, "values": {"electron_frohlich_coupling": 0.49, "electron_polaron_binding_meV": 13, "electron_polaron_mass_m_e": 0.16, "hole_frohlich_coupling": null, "hole_polaron_binding_meV": null, "hole_polaron_mass_m_e": null, "mean_longitudinal_polar_phonon_meV": 25}, "ground_state": {"method": "r²SCAN+rVV10", "program": "dft", "energy_above_hull_meV_per_atom": 42, "magnetic_order": "none"}, "notes_on_the_results": {"notes": ["ε∞ is 7.22 and ε₀ is 11.6, and 1/ε∞ − 1/ε₀, as a mean over directions, is 0.0514. The longitudinal polar modes that screen most lie between 6 and 46 meV. One mean stands for them only roughly.", "Electrons, at Γ: the conductivity mass is 0.15, and α uses ⟨√m⟩² = 0.15. Summed over the polar modes, α is 0.49, and with a mean phonon of 25 meV the length √(ħ/2mω) is 31.9 Å. The polaron is bound by 12.6 meV, and its mass is 0.16.", "Holes, at Γ: by our interpolation, one of their bands is flat, or curves the other way, in some direction, so no mass is given, and the model isn't applied.", "Each band within 0.12 eV of an edge is calculated out to 0.4 Å⁻¹ from it, and interpolated smoothly between the calculated directions. The conductivity mass is from the carriers' mean squared speed in those bands, by Boltzmann's weights. Their kT is set to two fifths of the phonons' energy, so that a parabolic band's current would be carried at that energy.", "For the coupling and the range of masses, a band is taken as a parabola in each direction, which understates α and the polaron's mass where it flattens further out. Where it doesn't reach the phonons' energy, the parabola is fitted where it comes nearest to that, and is rough. In the coupling, a split-off band counts by its Boltzmann factor at 300 K, or is left out if it's over 0.04 eV away and flat in some direction. A polaron's mass is the conductivity mass times the factor that Feynman's whole solution gives for the ellipsoid that best fits its band.", "With so narrow a calculated gap, ε∞ and a light band's mass can be far off, and the polarons' values with them."]}, "run_times": {"this_property": ["r²SCAN+rVV10 finite-difference Γ-point phonons with their ground state (11 atoms, 80 k-points): 86 s on 16 vCPUs (Intel Xeon).", "r²SCAN DFPT permittivity and Born charges with their ground state (11 atoms, 80 k-points, 352-point k-mesh for the density and further k-points of its own for the field's response): 47 s on 16 vCPUs (AMD EPYC 9R45).", "r²SCAN+rVV10 single point with band energies (11 atoms, 32 k-points, bands at 56 k-points): 15 s on 16 vCPUs (Intel Xeon).", "r²SCAN+rVV10 single point with band energies (11 atoms, 32 k-points, bands at 169 k-points): 50 s on 4 vCPUs (Intel Xeon).", "Together these used 43 vCPU-minutes."]}}